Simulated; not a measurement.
{"material": "amorphous Y₇₉Al₁₆La₅ oxide", "nominal_atomic_percent": {"Al": 6.4, "La": 2.0, "O": 60.0, "Y": 31.6}, "how_its_cells_were_made": "The learned potential PET-MAD-S 1.6 cooled 6 melts of about 100 atoms (starting temperature 3400 to 4100 K) at 74 to 240 K/ps, with its pressure corrected to DFT's, to 45% of their starting temperature, and then to 300 K in a few ps. VASP, in r²SCAN+rVV10 without spin, then relaxed each glass's atoms and volume at 0 K. Springs kept the hot anions from pairing. So fast a quench leaves more disorder than a real glass has, and the composition may really crystallise or unmix.", "cell": "Number 3 of 6. One cell's values scatter about the glass's.", "atoms_in_the_cell": {"Al": 6, "La": 2, "O": 60, "Y": 32}, "structure": {"method": "A learned potential's quench, last relaxed in r²SCAN+rVV10 by our DFT code.", "cubic_cell_side_angstrom": 11.248, "positions_angstrom": {"Al": [[5.96, 2.76, 9.11], [9.94, 9.26, 9.74], [11.22, 7.37, 5.33], [3.46, 6.99, 1.38], [3.89, 8.09, 9.06], [8.12, 11.11, 3.13]], "La": [[6.88, 4.49, 6.37], [9.22, 3.41, 9.59]], "O": [[7.2, 1.91, 8.18], [9.35, 2.56, 0.8], [4.97, 0.02, 4.81], [8.73, 9.12, 8.43], [2.33, 4.11, 5.71], [1.32, 6.59, 6.39], [1.97, 3.91, 8.64], [6.15, 11.22, 10.46], [3.35, 9.24, 7.79], [6.41, 7.51, 4.08], [9.15, 10.51, 10.67], [10.51, 7.82, 6.94], [11.14, 1.91, 9.78], [0.72, 10.19, 6.51], [7.57, 2.85, 4.8], [3.26, 2.29, 3.34], [10.76, 5.27, 8.87], [5.55, 4.28, 8.35], [6.79, 7.25, 0.45], [8.23, 11.21, 4.97], [9.56, 0.55, 7.49], [8.08, 5.56, 2.46], [10.71, 5.41, 0.73], [5.7, 3.83, 2.48], [9.77, 11.15, 2.54], [1.08, 1.74, 1.15], [0.33, 2.31, 6.38], [8.14, 5.57, 9.85], [0.28, 9.81, 9.24], [6.66, 3.2, 10.64], [7.7, 6.77, 6.51], [5.31, 7.21, 8.67], [1.83, 7.33, 0.89], [3.56, 6.04, 2.89], [4.11, 9.2, 10.41], [4.6, 8.21, 1.84], [9.23, 3.91, 7.1], [1.36, 4.39, 3.02], [5.25, 2.58, 5.99], [10.24, 7.63, 10.2], [0.99, 10.3, 1.25], [10.03, 7.8, 2.16], [4.38, 2.04, 9.18], [1.21, 7.88, 4.08], [4.76, 10.96, 1.78], [2.32, 0.15, 10.03], [4.87, 5.82, 6.01], [2.85, 0.91, 7.2], [3.8, 2.16, 0.69], [10.41, 6.06, 4.5], [10.02, 8.78, 4.68], [6.14, 10.44, 7.63], [10.3, 2.81, 3.69], [3.97, 8.53, 5.18], [2.28, 7.41, 9.41], [7.14, 1.3, 2.56], [1.81, 4.2, 0.27], [7.22, 9.73, 2.51], [4.38, 5.76, 0.47], [1.72, 0.01, 3.93]], "Y": [[3.35, 4.01, 1.86], [8.63, 7.28, 3.9], [0.63, 0.68, 8.02], [1.85, 9.36, 10.82], [10.51, 0.58, 0.56], [4.22, 11.09, 8.95], [5.84, 1.56, 0.71], [9.12, 6.74, 8.24], [11.24, 3.49, 1.57], [5.32, 2.14, 3.88], [3.02, 6.29, 5.0], [6.5, 0.73, 6.22], [9.48, 2.16, 5.76], [5.27, 9.42, 3.55], [0.49, 4.49, 7.07], [2.21, 2.39, 10.35], [1.34, 2.61, 4.4], [5.96, 9.37, 0.53], [9.64, 9.86, 6.47], [2.89, 10.53, 5.69], [1.02, 5.8, 10.35], [3.61, 3.22, 7.28], [2.71, 0.54, 1.96], [5.94, 6.15, 2.35], [0.47, 6.45, 2.56], [0.11, 9.76, 3.2], [7.79, 11.11, 9.0], [8.97, 6.72, 0.55], [5.96, 5.66, 10.13], [1.24, 8.38, 7.71], [8.24, 3.29, 2.71], [5.71, 7.73, 6.46]]}}, "density": {"method": "The volume that VASP's r²SCAN+rVV10 gave after the learned potential's quench.", "known_error": "It was 4% from the measured density (root mean square) in 45 oxide glasses and dense films.", "g_per_cm3": 4.95}, "thermal_conductivity": {"method": "Calculated by the harmonic theory of Allen and Feldman, in r²SCAN+rVV10 without spin, by our plane-wave PAW DFT code. That relaxed the cell's atoms again at its volume, to 0.003 eV/Å, and found its force constants by perturbation theory, at 500 eV and Γ. They were interpolated to 4×4×4 wavevectors, with the long-ranged forces of the Born charges. A mode's diffusivity sums its couplings to the others by the heat flux, and we gave that sum's delta function a Gaussian's standard deviation of 1 meV, which is four spacings of the lower half of the modes. The modes have Bose–Einstein statistics, and the structure is frozen at every temperature. Anharmonicity, the long free paths of sound waves, any electrons' heat and a film's interfaces are left out.", "known_error": "It usually reads low, and it failed its check on films. For about 55 bulk oxide glasses at room temperature, it gave a median 0.8 of the measured value, and 0.65 to 1.1 for eight in ten. About a quarter of those were measured as diffusivities, which we multiplied by our own heat capacities. For 19 oxide and nitride films the median was 0.8 too, but that range was 0.5 to 1.6, and it predicted the changes between one laboratory's films no better than assuming none. In–Zn and In–Ga–Zn oxides read 0.45 to 0.75, and no oxide of Hf or Zr could be checked. Other temperatures are nearly unchecked, and the cold values can be much lower still, as Si₃N₄'s was at 100 K.", "cautions": ["Some of these results are doubtful; see the notes after them."], "at_300_k_w_per_m_k": 0.861, "along_x_y_and_z_at_300_k_w_per_m_k": [0.87, 0.802, 0.912], "by_temperature_w_per_m_k": {"100 K": 0.456, "150 K": 0.626, "200 K": 0.738, "250 K": 0.812, "300 K": 0.861, "400 K": 0.919, "500 K": 0.95, "600 K": 0.968}, "notes_on_the_results": {"cautions": ["In this cell, some interpolated modes away from Γ are imaginary, and are left out."]}}, "dielectric_response": {"method": "Perturbation theory in r²SCAN+rVV10 by our DFT code, on a shifted 2×2×2 mesh, with the ions' part from the harmonic modes at Γ. One soft mode can dominate that part in a cell.", "known_error": "These weren't themselves checked against measurements. In 356 oxide cells both constants were a median 2% above those of a method in VASP, whose static constant erred by about 25% against measured oxides. That one was 1.6 to 1.8 times too high for five of nine films with much La or Zr, and only 0.4 to 0.6 of the four highest measured constants, those of Nb₂O₅, SrTa₂O₆, LaLuO₃ and a bismuth borate.", "electronic_dielectric_constant": 3.79, "static_dielectric_constant": 19.6, "mean_born_charges_e": {"Al": 2.58, "La": 4.02, "O": -2.35, "Y": 3.67}}, "notes_on_the_results": {"remarks": ["1 of the 6 melts showed Bragg peaks at first, and ended amorphous only when cooled again, faster."]}, "run_times": ["r²SCAN+rVV10 relaxation, perturbation theory with a field and Allen–Feldman sums in our DFT code (100 atoms): 550 s on 16 vCPUs (AMD EPYC)."]}